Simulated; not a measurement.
{"formula": "Sc3S4", "space_group": "C2/m", "property": "optical response and colour of a metal", "method": {"name": "r²SCAN", "program": "dft", "known_error": "In our tests on 21 metals, its reflectance near 633 nm missed the measured one by 4 percentage points in the median, but by 19 to 28 in copper, TiN and AuAl₂, and in an earlier test by 38 in VN."}, "notes": ["The spectrum is that of independent particles, without local fields or spin–orbit coupling. The free electrons' damping isn't calculated, but taken as 0.1 eV. The transitions between bands are smeared by 0.1 eV, and their lifetimes, which would smooth peaks and dips, are left out.", "A reflectance is a flat surface's at normal incidence, and the colour is that of its mirror reflection in daylight. They and ε are means over polarisations. The film is free-standing and has that mean ε, and the sunlight is AM1.5G. The sphere is far smaller than the wavelength, and a value for a range is a mean over photon energy. The dip is the lowest clear local minimum from 390 to 750 nm, and its place is only rough.", "The lowest plasmon is taken as the first energy at which ε₁ rises through zero with an ε₂ under 2, or under 5 if that zero is sharp. The strongest peak of energy loss can lie far higher."], "values": {"unscreened_plasma_energy_of_free_electrons_eV": 3.21, "least_unscreened_plasma_energy_over_polarisations_eV": 2.74, "polarisation_of_plasmon_and_onset": "in the direction in which the crystal conducts best", "lowest_plasmon_eV": 1.46, "interband_onset_eV": null, "width_of_clear_window_above_plasmon_eV": 1.26, "reflectance_percent": {"450 nm": 25, "550 nm": 16, "633 nm": 11, "650 nm": 11}, "permittivity_at_633_nm": {"ε1": 3.9, "ε2": 0.78}, "dip_in_reflectance": {"wavelength_nm": 720, "reflectance_percent": 9}, "interband_ε2": {"0.5 eV": 5.6, "0.75 eV": 4.7, "1 eV": 4.8, "1.25 eV": 1.9, "1.5 eV": 1.2, "2 eV": 0.6, "3 eV": 4.1, "5 eV": 6.7}, "colour_CIELAB": {"L*": 47, "a*": -1, "b*": -16, "C*": 16}, "sunlight_absorbed_by_an_opaque_piece_percent": 69, "daylight_through_a_10_nm_film_percent": 88, "width_of_hyperbolic_range_eV": 0.02, "absorption_of_a_small_sphere_in_water_um2_per_um3": {"400 to 700 nm": 3.2, "700 to 1350 nm": 19}, "mean_interband_ε2_from_800_to_2500_nm": 3.5}, "structure": {"cell": {"a": 12.216, "b": 3.68, "c": 6.402, "beta": 101.36}, "sites": [["Sc", "2a", 0, 0, 0], ["Sc", "4i", 0.245, 0, 0.742], ["S", "4i", 0.1302, 0, 0.3652], ["S", "4i", 0.3754, 0, 0.1214]], "relaxed_in": "r²SCAN", "starting_structure": "a guess, made by putting other elements into another crystal's structure, and relaxing or resizing it with learned potentials"}, "ground_state": {"method": "r²SCAN", "program": "dft", "energy_above_hull_meV_per_atom": 0, "magnetic_order": "none"}, "notes_on_the_results": {"notes": ["The free electrons' plasma energy is 3.21 eV (3.7 along b, 3.1 at 38° from c and 2.7 at 27° from a). The plasmon is given for light polarised in the direction in which the crystal conducts best. With the transitions between bands, the lowest plasmon lies at 1.46 eV, where that polarisation's ε₁ rises through zero and ε₂, with the free electrons' part, is 1.1.", "Up to 8 eV, the mean ε₂ of the transitions between bands has a local peak of 7.9 at 5.5 eV. For light polarised in the direction in which the crystal conducts best, the ε₂ of the transitions between bands is already over 1 at 0.3 eV, the lowest energy that is looked at, so no onset is given. But it falls under 1 higher up. Counting only energies below 5 eV, it stays there longest from 1.12 eV, and that stretch ends at 2.72 eV. It stays under 1 from the plasmon up to 2.72 eV, which is a clear window of 1.26 eV.", "At 633 nm, depending on the polarisation, the reflectance runs from 9 to 15%, a contrast of 6 points.", "Between 0.5 and 5 eV, a small sphere of it in water absorbs with its most prominent peak at 1.21 eV, where its cross-section for each volume is 37 μm² per μm³ and ε is −3.3 + 1.7i for the polarisation that absorbs most. The sphere's plasmon needs ε₁ near −3.5 and a small ε₂.", "From 7.11 eV to 7.62 eV, ε₁ is negative for one polarisation and positive for another, and that is the widest of several such stretches. But to count as hyperbolic it has to be larger in size than ε₂ in both, and no such range is 0.05 eV wide. Within that stretch it comes nearest at 7.24 eV, where ε is −0.36 + 4.9i at 44° from c and 0.80 + 4.7i at 32° from a."]}, "run_times": {"this_property": ["r²SCAN single point with independent-particle optics (7 atoms, 432 k-points, 56 empty bands): 34 min on 4 vCPUs (AMD EPYC)."]}}